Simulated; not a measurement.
{"molecule": "Nb(NMe2)3", "what": "The cross section and rate for the ionisation of tris(dimethylamido)niobium by electrons, with its polarisability, in the gas", "formula": "C6H18N3Nb", "ligands": {"NMe2": "dimethylamido"}, "about": "Each species is calculated as one molecule in vacuum, in its lowest form found. Molecules are chosen to fill series, and some have never been made.", "series": ["The ions of M(NMe2)3, in the gas", "The ions of NbX3, in the gas", "The ions of Nb(NMe2)ₙ, in the gas"], "method": {"structure": "The lowest form found of the neutral, a triplet, from starts that the learned potential OrbMol-v2 proposed. It was relaxed in ωB97X-D3(BJ), in PySCF.", "cross_section": "The binary-encounter-Bethe (BEB) model of Kim and Rudd (Phys. Rev. A 50, 3954), a formula with no fitted constant, on the binding and kinetic energies of Hartree–Fock orbitals from PySCF 2.15.1. Those are in def2-TZVP. The level with the largest share (41%) of the orbital that ωB97X-D3(BJ)'s ion lacks is moved to ωB97M-V's vertical ionisation energy, as is any that lies above that, and the others keep Hartree–Fock's energies, which are often too deep. The rates depend strongly on those levels, so they're rougher than the peak. It's the total over all the ions that a collision gives, but leaves out excitation followed by autoionisation. Orbitals of like energies are listed together. Atoms beyond Ne have that basis uncontracted, and SBKJC core potentials, after Huo and Kim (Chem. Phys. Lett. 319, 576). Ionisation from those cores is left out.", "on_G₀W₀'s_levels": "The same sum, on ωB97X-D3(BJ)'s orbitals in that basis, with their binding energies from PySCF's G₀W₀ (density-fitted, by analytic continuation), and with no level moved. Each estimates a band of the photoelectron spectrum, without spin–orbit coupling, though beyond about 20 eV a real band often breaks up into satellites. Levels that DFT puts deeper than 40 eV only keep DFT's energies, and are marked so. A level's make-up is Löwdin's, in the free atoms' orbitals. Each spin has levels of its own, which only roughly stand for the ion's multiplets.", "dipole_and_polarisability": "ωB97M-V without its VV10 term, in PySCF, with all electrons in x2c-TZVPPall and diffuse functions. The polarisability is the electronic part alone, from the dipole in small static fields."}, "checks_against_measurements": ["On 1 measured peak cross section of a transition metal's compound, BEB on Hartree–Fock's levels is off by 0.30 Å² (2.0%), but that is too few to judge. BEB on G₀W₀'s levels is off by 9.7%.", "The rates, and the cross sections away from the peak, aren't checked.", "On 23 measured first photoelectron bands of transition metals' compounds (mostly closed shells), G₀W₀ is off by a mean of 0.25 eV (2.6%) and at most 0.7 eV, which passes the limit of 5% that was set beforehand. Their deeper levels aren't checked.", "On 16 measured polarisabilities (of hydrides, halides, three metallocenes and OsO4), ωB97M-V is off by a mean of 0.31 Å³ (3.6%), which passes the limit of 6% that was set beforehand, as do its trends. It had no case like this one, so this counts as unchecked."], "vertical_ionisation_energy_eV": {"ωB97M-V": 5.89, "PBE0-D3(BJ)": 5.84, "r²SCAN-D4": 5.73, "B2GP-PLYP-D3(BJ)": 5.68}, "Hartree–Fock_orbitals_[binding_eV,kinetic_eV,electrons]": [[7.7, 34.6, 1], [8.2, 46.1, 1, "moved to the ionisation energy"], [8.7, 41.2, 1], [8.9, 41.7, 1], [9.1, 41.7, 1], [9.3, 41.1, 1], [9.8, 38.3, 2], [12.1, 43.0, 2], [12.4, 41.7, 4], [13.6, 33.7, 4], [13.9, 33.2, 2], [14.4, 27.4, 4], [14.6, 27.3, 2], [16.0, 33.7, 4], [16.3, 32.2, 2], [16.5, 27.8, 5], [16.7, 27.5, 5], [17.2, 28.2, 2], [22.1, 40.0, 6], [25.6, 36.7, 6], [31.6, 47.2, 6], [42.7, 46.3, 1], [44.1, 44.8, 2], [46.6, 44.6, 3], [73.3, 31.0, 1], [75.5, 30.6, 1], [305.9, 436.0, 12], [422.2, 601.9, 6]], "BEB_cross_section_Å²": {"8 eV": 0.417, "10 eV": 1.31, "12 eV": 2.63, "15 eV": 5.18, "20 eV": 11.1, "30 eV": 19.9, "50 eV": 27.2, "70 eV": 28.8, "100 eV": 28.1, "200 eV": 22.3, "500 eV": 13.1, "1000 eV": 7.96}, "its_peak": {"eV": 74, "Å²": 28.9}, "BEB_rate_coefficient_for_Maxwellian_electrons_m³_per_s": {"kT = 2 eV": {"value": 1.7e-15, "with_the_methods'_highest_and_lowest_ionisation_energies": [1.7e-15, 1.9e-15]}, "kT = 3 eV": {"value": 9e-15, "with_the_methods'_highest_and_lowest_ionisation_energies": [9e-15, 9.4e-15]}, "kT = 5 eV": {"value": 4.5e-14, "with_the_methods'_highest_and_lowest_ionisation_energies": [4.5e-14, 4.6e-14]}, "kT = 10 eV": {"value": 2.1e-13, "with_the_methods'_highest_and_lowest_ionisation_energies": [2.1e-13, 2.1e-13]}}, "on_G₀W₀'s_levels": {"G₀W₀_levels_[binding_eV,kinetic_eV,electrons,make-up]": [[6.0, 45.8, 1, "86% Nb 4d"], [6.1, 35.6, 1, "64% Nb 4d, 22% Nb 5s"], [7.7, 42.6, 2, "72% N 2p"], [8.1, 41.3, 2, "70% N 2p"], [8.8, 39.3, 2, "54% N 2p, 22% Nb 4d"], [10.8, 44.6, 2, "43% N 2p"], [11.2, 43.3, 4, "42% N 2p, 20% C 2p"], [12.7, 34.1, 4, "53% C 2p, 33% H 1s"], [13.0, 33.6, 2, "52% C 2p, 33% H 1s"], [13.5, 28.1, 4, "59% C 2p, 38% H 1s"], [13.7, 27.9, 2, "59% C 2p, 38% H 1s"], [14.7, 33.8, 4, "49% C 2p, 26% N 2p"], [15.1, 30.6, 6, "49% C 2p, 23% H 1s"], [15.3, 27.8, 6, "51% C 2p, 25% H 1s"], [15.8, 28.3, 2, "47% C 2p, 23% H 1s"], [19.6, 41.1, 6, "32% H 1s, 23% C 2p"], [22.6, 37.9, 6, "48% C 2s, 31% H 1s"], [26.8, 47.8, 6, "41% N 2s, 27% C 2s"], [38.2, 45.3, 2, "98% Nb 4p"], [40.7, 44.7, 4, "96% Nb 4p", "DFT's"], [65.3, 31.0, 2, "96% Nb 4s", "DFT's"], [279.9, 435.5, 12, "99% C 1s", "DFT's"], [391.3, 601.4, 6, "100% N 1s", "DFT's"]], "BEB_cross_section_Å²": {"8 eV": 0.758, "10 eV": 2.39, "12 eV": 4.22, "15 eV": 7.66, "20 eV": 14.9, "30 eV": 24.8, "50 eV": 32.5, "70 eV": 33.8, "100 eV": 32.5, "200 eV": 25.5, "500 eV": 14.8, "1000 eV": 8.95}, "its_peak": {"eV": 70, "Å²": 33.8}, "BEB_rate_coefficient_for_Maxwellian_electrons_m³_per_s": {"kT = 2 eV": 2.8e-15, "kT = 3 eV": 1.4e-14, "kT = 5 eV": 6.4e-14, "kT = 10 eV": 2.7e-13}, "agreement": "Its first level, at 6.05 eV, is 3% above ωB97M-V's vertical ionisation energy. Its peak is 17% above that on Hartree–Fock's levels, and its rate at kT = 3 eV is 53% above theirs."}, "in_ωB97M-V": {"dipole_moment_D": 0.47, "mean_polarisability_Å³": 24.1}, "atoms_in_ωB97X-D3(BJ)_Å": "Nb 0.000 0.000 0.000; C 2.553 -0.328 -1.173; N 1.184 -0.750 -1.401; C 1.045 -1.798 -2.383; H 2.992 0.184 -2.050; H 2.596 0.400 -0.336; H 3.213 -1.175 -0.898; H -0.010 -2.105 -2.462; H 1.640 -2.695 -2.117; H 1.376 -1.467 -3.387; C 1.519 -0.013 2.647; N 0.518 -0.650 1.815; C 0.077 -1.921 2.356; H 2.414 -0.653 2.788; H 1.127 0.228 3.655; H 1.852 0.936 2.194; H -0.386 -1.801 3.357; H -0.677 -2.377 1.694; H 0.913 -2.642 2.465; C -2.679 -0.180 -1.393; N -1.969 0.100 -0.160; C -2.855 0.325 0.968; H -1.966 -0.350 -2.217; H -3.334 0.663 -1.687; H -3.315 -1.082 -1.304; H -2.269 0.499 1.884; H -3.512 -0.550 1.147; H -3.506 1.205 0.806", "run_times": ["ωB97X-D3(BJ) relaxations of a neutral species, with its vibrations, and its single points in four functionals and with spin–orbit coupling, and its ions at that structure, its Hartree–Fock orbitals and its dipole in small fields, in PySCF (28 atoms): 3,112 s on 16 vCPUs (AMD EPYC).", "ωB97X-D3(BJ) single points of a neutral and its cation, with the neutral's Hartree–Fock orbitals and G0W0 levels, in PySCF (28 atoms): 723 s on 16 vCPUs (AMD EPYC)."]}